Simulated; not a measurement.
{"guest": "O", "face": "C54-TiSi₂(111)", "about": "O in place of Ti, from the face inwards. That bears on whether it gathers at the face of a growing film of TiSi2, or is buried in it. The face was cut from the crystal with a = 4.81, b = 8.27, c = 8.54 Å, with Si outermost.", "method": "Plane-wave PAW DFT in VASP 6.6.1, with its usual datasets at 450 eV. rev-vdW-DF2 made the structures, from the proposals of the learned potential PET-MAD. RPBE, BEEF-vdW and r²SCAN+rVV10 are single points on those, with all lengths scaled to each one's own lattice. The face is an ideal one, in a small cell with no other defect, and energies are electronic unless they say otherwise. The slab is Ti18Si36, 10.6 Å thick with its lowest 15 atoms held, in a cell of 0.68 nm² by 24.4 Å. Its k-mesh is 3×2 shifted for structures and 5×4 shifted for energies, which are extrapolated from a Gaussian smearing of 0.2 eV, and have a dipole correction. The slab's runs have no spin, and each state was tested for a magnet from one start in rev-vdW-DF2. As the clean slab relaxed, an atom moved by 1.07 Å from the ideal cut. Against rev-vdW-DF2's, lengths are +0.7% in RPBE, -0.1% in BEEF-vdW, -0.4% in r²SCAN+rVV10. The guest is counted from H2O less H2, in the gas, and the atom that it replaces from solid Ti, which needn't be in equilibrium with this compound.", "search": "One Ti atom was replaced in each of 3 of its planes. At each site, PET-MAD relaxed 32 starts up to 1.5 Å off the site, and DFT the lowest one or two that stayed within 2.4 Å of it and left the other atoms on theirs. Any structure in which whole planes of the film had slid was set aside, even if lower, since these values are for the unfaulted film. The guest may be lower between the atoms, on top of the face, or where a neighbour has filled the site, none of which is sought here, and nor is any barrier.", "known_errors": ["Our check against measurements, mostly quoted ones, had only lone atoms in pure metals, with no halogen and only two on a lattice site. It added the interstitials' zero-point energies. For the deepest H's energy against the enthalpy of solution in the bulk, in 14 cases (H), rev-vdW-DF2 was off by a mean 0.11 eV (24% of their mean size), and by 21% in the changes between them, which met our mark. The first figure is 42% in RPBE, 52% in BEEF-vdW and 23% in r²SCAN+rVV10. For the face's state against the deepest, beside the enthalpy of segregation, in 15 cases (C, S, Si and H), rev-vdW-DF2 was off by a mean 0.29 eV (23% of their mean size), and by 56% in the changes between them, which missed our mark. The first figure is 25% in RPBE, 25% in BEEF-vdW and 30% in r²SCAN+rVV10. Those on a lattice site were off by 0.70 eV (50%) and 0.75 eV (79%), against measurements that we had marked beforehand as weak.", "In random samples, the differences between a case's states and tops moved by a mean 0.01 eV (1% of their mean size) and at most 0.10 eV, in 174 cases, with two more k-points each way in rev-vdW-DF2. Lone atoms' formation energies then moved by a mean 0.01 eV (1% of their mean size) and at most 0.14 eV, in 171 cases. The Bader charges' grid wasn't tested.", "Our DFT code, a second code with its own datasets, differed on the energies between states and tops by a mean 0.02 eV (1% of their mean size) and at most 0.14 eV, in 122 cases, and in r²SCAN+rVV10 by a mean 0.02 eV (1% of their mean size) and at most 0.15 eV, in 122 cases. It didn't repeat the formation energies.", "On lattice sites, a larger slab moved those differences in rev-vdW-DF2 by a mean 0.11 eV (13% of their mean size) and at most 0.53 eV, in 18 cases, and the formation energies by a mean 0.09 eV (5% of their mean size) and at most 0.59 eV, in 20 cases.", "Between the atoms, a larger slab moved those differences in rev-vdW-DF2 by a mean 0.08 eV (4% of their mean size) and at most 0.37 eV, in 9 cases, and the formation energies by a mean 0.05 eV (4% of their mean size) and at most 0.20 eV, in 9 cases.", "With three times the starts, on the same potential, 1 of 119 states and 1 of 15 tops were new or over 0.05 eV lower."], "sites": [{"site_under_the_outermost_atoms_Å": 1.0, "the_guest_lies": "beside or over the vacancy, rather than in it", "formation_energy_eV": {"rev-vdW-DF2": 1.16, "RPBE": 1.56, "BEEF-vdW": 1.3, "r²SCAN+rVV10": 1.33, "range": "0.40 eV, 30% of their mean size", "signs": "agree"}, "energy_over_that_at_4.7_Å_eV": {"rev-vdW-DF2": -2.21, "RPBE": -2.24, "BEEF-vdW": -2.4, "r²SCAN+rVV10": -2.27, "range": "0.19 eV, 8% of their mean size", "signs": "agree"}, "in_rev-vdW-DF2": {"move_off_the_site_Å": 2.15, "height_over_the_clean_face's_outermost_atoms_Å": 0.01, "nearest_neighbours_Å": {"Si": [1.74, 1.77], "Ti": [2.2]}, "bader_charge_e": -1.58, "largest_move_of_a_film_atom_Å": 0.39, "it_and_its_neighbours_Å": "O 0.00 0.00 0.01; Si -1.57 0.13 -0.73; Si 1.67 0.57 0.06; Ti 0.55 -1.18 -1.76"}}, {"site_under_the_outermost_atoms_Å": 1.8, "the_guest_lies": "beside or over the vacancy, rather than in it", "formation_energy_eV": {"rev-vdW-DF2": 3.01, "RPBE": 3.48, "BEEF-vdW": 3.31, "r²SCAN+rVV10": 3.3, "range": "0.47 eV, 14% of their mean size", "signs": "agree"}, "energy_over_that_at_4.7_Å_eV": {"rev-vdW-DF2": -0.35, "RPBE": -0.32, "BEEF-vdW": -0.39, "r²SCAN+rVV10": -0.3, "range": "0.09 eV, 26% of their mean size", "signs": "agree"}, "in_rev-vdW-DF2": {"move_off_the_site_Å": 1.46, "height_over_the_clean_face's_outermost_atoms_Å": -2.12, "nearest_neighbours_Å": {"Si": [1.78, 1.78], "Ti": [2.11]}, "bader_charge_e": -1.56, "largest_move_of_a_film_atom_Å": 0.35, "it_and_its_neighbours_Å": "O 0.00 0.00 -2.12; Si -0.02 1.76 -2.34; Si 1.01 -1.04 -3.15; Ti 1.73 0.01 -0.93"}}, {"site_under_the_outermost_atoms_Å": 4.7, "the_guest_lies": "beside or over the vacancy, rather than in it", "formation_energy_eV": {"rev-vdW-DF2": 3.37, "RPBE": 3.81, "BEEF-vdW": 3.7, "r²SCAN+rVV10": 3.6, "range": "0.44 eV, 12% of their mean size", "signs": "agree"}, "in_rev-vdW-DF2": {"move_off_the_site_Å": 1.57, "height_over_the_clean_face's_outermost_atoms_Å": -4.38, "nearest_neighbours_Å": {"Si": [1.76, 1.76], "Ti": [2.05]}, "bader_charge_e": -1.59, "largest_move_of_a_film_atom_Å": 0.56, "it_and_its_neighbours_Å": "O 0.00 0.00 -4.38; Si 1.64 -0.61 -4.20; Si -0.75 0.23 -2.80; Ti 0.10 1.63 -5.63"}}], "doubts": ["Some of these results are doubtful; see the notes after them."], "notes_on_the_results": {"doubts": ["The state at 1.8 Å isn't the lowest that was found. A structure with the guest over 2.4 Å from the site lies 1.12 eV lower, in rev-vdW-DF2 on the structures' mesh, and such structures weren't sought for themselves."]}, "run_times": ["rev-vdW-DF2 single points on a crystal at several volumes in VASP, 2 runs (2 to 6 atoms): 539 to 784 s each on 16 vCPUs (AMD EPYC).", "RPBE single points on a crystal at several volumes in VASP, 2 runs (2 to 6 atoms): 63 to 281 s each on 16 vCPUs (AMD EPYC).", "BEEF-vdW single points on a crystal at several volumes in VASP, 2 runs (2 to 6 atoms): 542 to 917 s each on 16 vCPUs (AMD EPYC).", "r²SCAN+rVV10 single points on a crystal at several volumes in VASP, 2 runs (2 to 6 atoms): 160 to 1,004 s each on 16 vCPUs (AMD EPYC).", "a search with the learned potential PET-MAD, 4 runs (54 atoms): 59 to 86 s each on 16 vCPUs (AMD EPYC).", "rev-vdW-DF2 relaxation of a slab in VASP, with the learned potential PET-MAD choosing the steps, 8 runs (54 atoms): 338 to 1,328 s each on 16 vCPUs (AMD EPYC).", "rev-vdW-DF2 single point on a slab in VASP, with Bader's charges by critic2, 4 runs (54 atoms): 542 to 769 s each on 16 vCPUs (AMD EPYC, Intel Xeon).", "RPBE, BEEF-vdW and r²SCAN+rVV10 single points on a slab in VASP, 4 runs (54 atoms): 1,650 to 3,371 s each on 16 vCPUs (AMD EPYC, Intel Xeon).", "rev-vdW-DF2 test for spin in VASP, 4 runs (54 atoms): 690 to 1,102 s each on 16 vCPUs (AMD EPYC).", "rev-vdW-DF2 relaxation of a molecule, and its single points in four functionals, in VASP, 2 runs (2 to 3 atoms): 132 to 209 s each on 16 vCPUs (AMD EPYC)."]}